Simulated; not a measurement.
{"formula": "MnSO4", "space_group": "Pnma", "property": "magnetocrystalline anisotropy and orbital moments", "method": {"name": "r²SCAN with spin–orbit coupling, in the projected form, by second variation, without the spins' canting", "program": "dft", "known_error": "On insulators with first-row d³ or high-spin d⁵ ions in our tests, it missed the measured anisotropy by up to 0.35 meV per magnetic atom. On eight of those in the DFT code, second variation missed by up to 0.13 meV, which was half of that crystal's measured value, and gave the wrong sign for one with a tiny anisotropy. r²SCAN has no unique form for spins that can tilt. On 60 random magnets with small cells, in the DFT code but with older PAW data and coarser k-meshes, the spin–orbit part in its multicollinear form, which we trust less, differed from the projected form's by a median of 21%, and had the other sign for 6."}, "notes": ["In the calculated order, spins are opposed in all of the Mn–Mn pairs at 3.49 Å and in none at 4.83 Å. The real crystal's pattern can be another.", "Spin–orbit coupling is added to the collinear state by second variation. In r²SCAN the spin moments within atomic spheres are Mn ±4.19 μB. This calculation leaves out the U, so its moments and gap differ from the ground state's. Without spin–orbit coupling, and on a rough k-mesh, the gap is about 3.8 eV.", "The anisotropy is for 0 K, and includes the dipolar energy.", "The remaining notes are on the crystal's structure and ground state.", "In our tests on oxides of divalent Mn or Ni, the gap in r²SCAN with a U was mostly too narrow, by up to 1.8 eV.", "r²SCAN+U can choose the wrong magnetic order, or give one to a crystal that really has none."], "caution": "Some of these results are doubtful; see the notes after them.", "structure": {"cell": {"a": 8.852, "b": 6.98, "c": 4.832}, "sites": [["Mn", "4a", 0, 0, 0], ["S", "4c", 0.1796, 0.25, 0.4838], ["O", "4c", 0.1264, 0.25, 0.7759], ["O", "4c", 0.349, 0.25, 0.4734], ["O", "8d", 0.1272, 0.0747, 0.3469]], "relaxed_in": "r²SCAN+U (U = 1.7 eV on Mn)", "starting_structure": "a calculated one from the Open Quantum Materials Database"}, "values": {"anisotropy_constant_MJ_per_m3": 0.011, "anisotropy_energy_meV_per_magnetic_atom": 0.005, "easy_axis": "c", "hard_axis": "b", "direction_is_clear_of_the_known_error": false}, "ground_state": {"method": "r²SCAN+U", "program": "dft", "energy_above_hull_meV_per_atom": 0, "magnetic_order": "antiferromagnetic"}, "notes_on_the_results": {"notes": ["The easiest direction comes out as c. Spins along a cost 0.0050 meV per magnetic atom more, and along b, the hardest, 0.1018. The barrier between the first two is K = 0.0106 MJ/m³. K is less than semilocal functionals usually miss by in an insulator, so which direction is easier isn't settled.", "In meV per magnetic atom, the energy along a less that along c is made of +0.0006 from spin–orbit coupling in second variation and +0.0043 from the dipolar fields between the atoms (without a sample's shape). Half the change in each element's spin–orbit energy is Mn +0.0018, S +0.0002, O −0.0013. That splits what two elements cause together equally between them, and would add up to the first part if second order were exact.", "Orbital moments projected on orthogonalised (Löwdin) atomic orbitals are all under 0.002 μB.", "The dipolar part is summed over the spin density of the run without spin–orbit coupling. It leaves out each atom's field on itself, taking an atom to be all the points that lie nearest to it. With touching spheres as the atoms, it would be +0.0019 meV per magnetic atom, in place of +0.0043.", "In its projected form, r²SCAN sees the spin density only along the direction that is being tested, so a tilt of the spins away from that direction has no exchange field. Symmetry lets the spins cant when they lie along some of these directions. The projected form leaves out the energy of that canting, which can exceed the whole anisotropy, and reverse its sign. Second variation in the multicollinear form, which includes canting but can also give an ion a false anisotropy, above all one of spin ½, would make the whole energy along a less that along c +0.0068 meV per magnetic atom, in place of +0.0050.", "The finest k-mesh has 256 points, with a smearing of 0.05 eV. The directions are compared by their free energies at that smearing. The PAW data and the cutoff, of 594 eV, are the defaults of the DFT code.", "The remaining notes are on the crystal's structure and ground state.", "In rougher runs, whose k-points may differ, another magnetic order lies only 2.7 meV per Mn above the one that is given, and has a gap in r²SCAN+U that is about 0.4 eV narrower."]}, "run_times": {"this_property": ["r²SCAN single point (24 atoms, 32 k-points, spin-polarised): 41 s on 4 vCPUs (Intel Xeon).", "NumPy and SciPy, dipolar sum over the spin density: 33 s on 4 vCPUs (Intel Xeon).", "r²SCAN single point with force-theorem magnetic anisotropy, continued from the converged state, 3 runs (24 atoms, 32 k-points, spin-polarised): from 2.4 min to 9.8 min (256-point k-mesh for the non-self-consistent bands) on 4 vCPUs (Intel Xeon), summing to 18 min.", "Together these used 78 vCPU-minutes."]}}